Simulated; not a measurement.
{"formula": "YP3O9", "space_group": "Cc", "property": "electric field gradients and quadrupole couplings", "method": {"name": "r²SCAN", "program": "dft", "known_error": "In our tests on 74 crystals, 83 quadrupole couplings of various elements lay typically 10% from the measured ones, and within 25% four times in five, though small ones can be far off."}, "notes": ["The gradients are for atoms at rest. Vzz is the tensor's principal value of largest size. A coupling is the size of eQVzz/h, for the isotope's tabulated quadrupole moment Q (Stone, IAEA, INDC(NDS)-0833, 2021). A site's number counts its element's sites in the structure's order.", "The remaining notes are on the crystal's structure and ground state.", "A real form can lie above another if it is made at high pressure or temperature. DFT can also misrank two forms, as r²SCAN puts rutile above anatase, and hcp Co above bcc.", "The gap in r²SCAN is typically 20 to 30% too narrow, by our tests."], "structure": {"cell": {"a": 14.229, "b": 6.743, "c": 10.078, "beta": 127.59}, "sites": [["Y", "4a", 0, 0.2332, 0], ["P", "4a", 0.152, 0.4114, 0.8349], ["P", "4a", 0.2573, 0.0822, 0.7735], ["P", "4a", 0.3469, 0.3949, 0.6623], ["O", "4a", 0.068, 0.3181, 0.8579], ["O", "4a", 0.1026, 0.4898, 0.1725], ["O", "4a", 0.1363, 0.013, 0.6322], ["O", "4a", 0.2288, 0.4285, 0.4777], ["O", "4a", 0.2505, 0.2529, 0.8774], ["O", "4a", 0.3175, 0.1855, 0.7002], ["O", "4a", 0.3438, 0.0665, 0.3966], ["O", "4a", 0.3603, 0.4527, 0.2798], ["O", "4a", 0.4487, 0.3689, 0.6582]], "relaxed_in": "r²SCAN", "starting_structure": "a calculated one from the Materials Project"}, "values": {"sites": {"Y": {"Vzz_1e21_V_per_m2": -3.32, "asymmetry": 0.47}, "P1": {"Vzz_1e21_V_per_m2": -7.17, "asymmetry": 0.58}, "P2": {"Vzz_1e21_V_per_m2": -7.05, "asymmetry": 0.73}, "P3": {"Vzz_1e21_V_per_m2": -6.93, "asymmetry": 0.56}, "O1": {"Vzz_1e21_V_per_m2": 8.75, "asymmetry": 0.04, "Vzz_axis": "towards a neighbouring P", "isotope": "17O", "quadrupole_coupling_size_MHz": 5.41, "highest_NQR_line_MHz": 1.62}, "O2": {"Vzz_1e21_V_per_m2": 8.86, "asymmetry": 0.24, "Vzz_axis": "towards a neighbouring P", "isotope": "17O", "quadrupole_coupling_size_MHz": 5.49, "highest_NQR_line_MHz": 1.63}, "O3": {"Vzz_1e21_V_per_m2": 8.77, "asymmetry": 0.04, "Vzz_axis": "towards a neighbouring P", "isotope": "17O", "quadrupole_coupling_size_MHz": 5.43, "highest_NQR_line_MHz": 1.63}, "O4": {"Vzz_1e21_V_per_m2": 14.7, "asymmetry": 0.32, "Vzz_axis": "at 18° to its shortest bond (to P)", "isotope": "17O", "quadrupole_coupling_size_MHz": 9.08, "highest_NQR_line_MHz": 2.67}, "O5": {"Vzz_1e21_V_per_m2": 13.9, "asymmetry": 0.39, "Vzz_axis": "at 22° to its shortest bond (to P)", "isotope": "17O", "quadrupole_coupling_size_MHz": 8.63, "highest_NQR_line_MHz": 2.52}, "O6": {"Vzz_1e21_V_per_m2": 14.5, "asymmetry": 0.29, "Vzz_axis": "at 19° to its shortest bond (to P)", "isotope": "17O", "quadrupole_coupling_size_MHz": 8.97, "highest_NQR_line_MHz": 2.65}, "O7": {"Vzz_1e21_V_per_m2": 8.83, "asymmetry": 0.15, "Vzz_axis": "towards a neighbouring P", "isotope": "17O", "quadrupole_coupling_size_MHz": 5.46, "highest_NQR_line_MHz": 1.63}, "O8": {"Vzz_1e21_V_per_m2": 8.46, "asymmetry": 0.15, "Vzz_axis": "towards a neighbouring P", "isotope": "17O", "quadrupole_coupling_size_MHz": 5.24, "highest_NQR_line_MHz": 1.56}, "O9": {"Vzz_1e21_V_per_m2": 8.66, "asymmetry": 0.18, "Vzz_axis": "towards a neighbouring P", "isotope": "17O", "quadrupole_coupling_size_MHz": 5.36, "highest_NQR_line_MHz": 1.6}}}, "ground_state": {"method": "r²SCAN", "program": "dft", "energy_above_hull_meV_per_atom": 12, "magnetic_order": "none"}, "notes_on_the_results": {"notes": ["By Löwdin's projections, O4's p orbital along the axis of Vzz holds 1.48 electrons, and the two across it 1.82 each on average; O5's p orbital along the axis of Vzz holds 1.48 electrons, and the two across it 1.81 each on average; O6's p orbital along the axis of Vzz holds 1.48 electrons, and the two across it 1.82 each on average. These counts move charge from anions to cations, so they compare only between sites with like neighbours, and to about 0.03 electron. In our tests such counts followed large changes of a gradient, but not always those of about 10%.", "The remaining notes are on the crystal's structure and ground state.", "The crystal lies 12 meV per atom above another structure of this formula, a measured one (COD 1533452) in space group P2_1/m."]}, "run_times": {"this_property": ["r²SCAN single point with electric field gradients (26 atoms, 108 k-points): 15 s on 16 vCPUs (AMD EPYC).", "r²SCAN single point (26 atoms, 108 k-points): 23 s on 16 vCPUs (AMD EPYC).", "Together these used 10 vCPU-minutes."]}}